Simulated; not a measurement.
{"formula": "CsAgO", "space_group": "I4/mmm", "property": "spin–orbit splittings at the band edges", "method": {"name": "r²SCAN with spin–orbit coupling", "program": "dft", "known_error": "In our tests on 11 semiconductors with no atom heavier than tellurium, r²SCAN's split-off energies were typically 5% under the measured ones (in Carrier and Wei, arXiv:cond-mat/0403409), while its gaps are usually too narrow, and its spin splittings have had only one test against measurement (Sakano et al., arXiv:1205.3005)."}, "notes": ["The bands, and so the gap, were made self-consistent with spin–orbit coupling, with no atom moved.", "The crystal has an inversion, which with time reversal keeps every level twofold, so no band's spins are split.", "The remaining notes are on the crystal's structure and ground state.", "A measured crystal that otherwise matches it is reported with a distortion to a lower symmetry, which the calculated one lacks.", "r²SCAN+rVV10 puts Cu's and Ag's filled d levels too high, so such a compound's gap is typically 0.8 to 1.5 eV too narrow, and can close."], "caution": "The crystal's structure or ground state is in some doubt; see the notes after the results.", "structure": {"cell": {"a": 10.131, "c": 6.129}, "sites": [["Cs", "8i", 0.3036, 0, 0], ["Ag", "8h", 0.3572, 0.3572, 0], ["O", "8j", 0.2144, 0.5, 0]], "relaxed_in": "r²SCAN+rVV10", "starting_structure": "a measured one from the Crystallography Open Database"}, "values": {"r²SCAN_gap_without_the_coupling_eV": 1.85, "r²SCAN_gap_with_the_coupling_eV": 1.84, "valence_top_at": "Γ", "conduction_bottom_at": "Γ", "valence_spin_splitting_meV": 0, "valence_spin_splitting_coefficient_α_eV_Å": 0, "conduction_spin_splitting_meV": 0, "conduction_spin_splitting_coefficient_α_eV_Å": 0}, "ground_state": {"method": "r²SCAN+rVV10", "program": "dft", "energy_above_hull_meV_per_atom": 0, "magnetic_order": "none"}, "notes_on_the_results": {"notes": ["Without the coupling, neither edge is a threefold level that lies clear of the other bands, so no split-off energy is given.", "The remaining notes are on the crystal's structure and ground state.", "The crystal's relaxation began in space group I4/m with 12 atoms in the primitive cell, and ended within 0.03 Å of the higher symmetry of space group I4/mmm.", "Learned potentials relaxed some other structures of this formula and put them higher, and DFT didn't calculate them, so one may still be lower."]}, "run_times": {"this_property": ["r²SCAN single point, 2 runs (12 atoms): 8 s (32 k-points) and 17 s (160 k-points) on 4 vCPUs (AMD EPYC).", "r²SCAN single point with band energies, 2 runs (12 atoms, 32 k-points): 7 s (bands at 3 k-points) and 16 s (bands at 34 k-points) on 4 vCPUs (AMD EPYC).", "r²SCAN+SOC single point with band energies (12 atoms, 32 k-points, with a search for the band edges over many further k-points): 13 s on 16 vCPUs (AMD EPYC).", "Together these used 6.7 vCPU-minutes."]}}